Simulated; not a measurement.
{"formula": "Ca3Au2Bi2", "space_group": "Cmmm", "property": "surface energy and work function", "of": {"face": "(0 1 0)", "termination": "half a plane of Ca, with Bi at 1.89 Å beneath it as cut"}, "method": {"name": "r²SCAN+rVV10 on a slab", "program": "dft", "known_error": "In our r²SCAN tests, work functions were 0.2 eV too low on average and up to 0.7 (37 faces of 16 crystals), and five elements' mean surface energies within 21% of measurement; compounds' are untested."}, "notes": ["The surface stress is rough: in our test on one face of a metal, it went from 0.8 to 1.9 N/m with the mesh and the thickness.", "The cut leaves half of one plane on each side, and a face that ends in a whole plane can have very different values.", "The slab is bare and stoichiometric. A learned potential (PET-OMat) chose its cut and starting positions, from which r²SCAN+rVV10 relaxed it. A reconstruction may have been missed, and no other thickness was tried.", "The values leave out spin–orbit coupling."], "values": {"surface_energy_J_per_m2": 0.78, "work_function_eV": 2.34, "tensile_surface_stress_averaged_over_directions_N_per_m": -0.2, "outer_atoms_move_out_from_slab_middle_A": {"Ca": -0.56}}, "structure": {"cell": {"a": 4.47, "b": 22.611, "c": 3.651}, "sites": [["Ca", "2a", 0, 0, 0], ["Ca", "4i", 0, 0.1702, 0], ["Au", "4j", 0, 0.2856, 0.5], ["Bi", "4j", 0, 0.4166, 0.5]], "relaxed_in": "r²SCAN+rVV10", "starting_structure": "a calculated one from the Alexandria database", "slab": {"atoms": 14, "thickness_A": 11.3, "surface_cell": {"a": 4.47, "b": 7.3, "gamma": 90.0}}}, "ground_state": {"method": "r²SCAN+rVV10", "program": "dft", "energy_above_hull_meV_per_atom": 31, "magnetic_order": "none"}, "notes_on_the_results": {"notes": ["The cut breaks 24.5 Ca–Bi (3.45 Å) and 12.3 Ca–Ca (3.65 to 3.85 Å) bonds per nm², for the two new faces together.", "Another cut of this face gives 1.0 J/m², as the mean of its two sides.", "Another cut of this face gives 0.83 J/m², as the mean of its two sides."]}, "run_times": {"this_property": ["The learned potential PET-OMat, first guess at the structure, which DFT may not use (7 atoms): 6 s on 4 vCPUs (AMD EPYC).", "The learned potential PET-OMat, screening and relaxations of candidate slabs, 3 runs (at most 112 atoms): from 27 s (1 face) to 3.1 min (13 faces) on 16 vCPUs, summing to 4.3 min.", "r²SCAN+rVV10 relaxation in a fixed cell, 5 runs (cell with vacuum): from 10 s (7 atoms, 90 k-points, 4 steps) to 89 s (28 atoms, 28 k-points, 6 steps) on 16 vCPUs (Intel Xeon), summing to 4.1 min.", "r²SCAN+rVV10 single point, 9 runs: from 20 s (7 atoms, 1,305 k-points) to 1.7 min (14 atoms, 630 k-points) on 16 vCPUs (Intel Xeon), summing to 7.7 min.", "r²SCAN+rVV10 single point (7 atoms, 195 k-points, cell with vacuum): 55 s on 4 vCPUs (Intel Xeon).", "Together these used 4.4 vCPU-hours.", "These runs were for 5 cuts of its faces together."]}}